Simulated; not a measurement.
{"formula": "Zr5In3S", "space_group": "P6_3/mcm", "property": "optical response and colour of a metal", "method": {"name": "r²SCAN", "program": "dft", "known_error": "In our tests on 21 metals, its reflectance near 633 nm missed the measured one by 4 percentage points in the median, but by 19 to 28 in copper, TiN and AuAl₂, and in an earlier test by 38 in VN."}, "notes": ["The spectrum is that of independent particles, without local fields or spin–orbit coupling. The free electrons' damping isn't calculated, but taken as 0.1 eV. The transitions between bands are smeared by 0.1 eV, and their lifetimes, which would smooth peaks and dips, are left out.", "A reflectance is a flat surface's at normal incidence, and the colour is that of its mirror reflection in daylight. They and ε are means over polarisations. The film is free-standing and has that mean ε, and the sunlight is AM1.5G. The sphere is far smaller than the wavelength, and a value for a range is a mean over photon energy.", "The lowest plasmon is taken as the first energy at which ε₁ rises through zero with an ε₂ under 2, or under 5 if that zero is sharp. The strongest peak of energy loss can lie far higher. Over 8 eV ε₁ often grazes zero, so the plasmon can be many eV wide, and another zero could have counted. Its energy hasn't been tested against measurement."], "values": {"unscreened_plasma_energy_of_free_electrons_eV": 2.12, "least_unscreened_plasma_energy_over_polarisations_eV": 1.83, "polarisation_of_plasmon_and_onset": "along c", "lowest_plasmon_eV": 15.26, "interband_onset_eV": null, "reflectance_percent": {"450 nm": 46, "550 nm": 48, "633 nm": 51, "650 nm": 52}, "permittivity_at_633_nm": {"ε1": 1.6, "ε2": 19}, "interband_ε2": {"0.5 eV": 54, "0.75 eV": 31, "1 eV": 24, "1.25 eV": 26, "1.5 eV": 27, "2 eV": 18, "3 eV": 11, "5 eV": 10}, "colour_CIELAB": {"L*": 75, "a*": 1, "b*": 3, "C*": 3}, "sunlight_absorbed_by_an_opaque_piece_percent": 48, "daylight_through_a_10_nm_film_percent": 27, "width_of_hyperbolic_range_eV": 0.0, "absorption_of_a_small_sphere_in_water_um2_per_um3": {"400 to 700 nm": 16, "700 to 1350 nm": 4.8}, "mean_interband_ε2_from_800_to_2500_nm": 30}, "structure": {"cell": {"a": 8.565, "c": 6.07}, "sites": [["Zr", "4d", "1/3", "2/3", 0], ["Zr", "6g", 0.2468, 0, 0.25], ["In", "6g", 0.6014, 0, 0.25], ["S", "2b", 0, 0, 0]], "relaxed_in": "r²SCAN", "starting_structure": "a guess, made by putting other elements into another crystal's structure, and relaxing or resizing it with learned potentials"}, "ground_state": {"method": "r²SCAN", "program": "dft", "energy_above_hull_meV_per_atom": 0, "magnetic_order": "none"}, "notes_on_the_results": {"notes": ["The free electrons' plasma energy is 2.12 eV (1.8 across c and 2.6 along c). The plasmon is given for light polarised along c, where the crystal conducts best. That polarisation's ε₁ first rises through zero at 0.85 eV, but with an ε₂ of 26 that is too damped to count as a plasmon. The lowest zero that is sharp, or has little loss, is the plasmon at 15.26 eV.", "For light polarised along c, the ε₂ of the transitions between bands is already over 1 at 0.3 eV, the lowest energy that is looked at, so no onset is given. A clear window, in which it stays under 1 just above the plasmon, is looked for only where the plasmon lies under 5 eV.", "At 633 nm, depending on the polarisation, it reflects 53% across c and 46% along c, a contrast of 7 points.", "The absorption of a small sphere of it in water has no strong, clear peak between 0.5 and 5 eV, but rises to 46 μm² per μm³ by 5 eV. The sphere's plasmon needs ε₁ near −3.5 and a small ε₂.", "From 5.12 eV to 6.37 eV, ε₁ is negative for one polarisation and positive for another, and that is the widest of several such stretches. But to count as hyperbolic it has to be larger in size than ε₂ in both, and no such range is 0.05 eV wide. Within that stretch it comes nearest at 6.20 eV, where ε is 1.2 + 8.9i across c and −1.9 + 8.4i along c."]}, "run_times": {"this_property": ["r²SCAN single point with independent-particle optics (18 atoms, 175 k-points, 265 bands, k·p interpolation between the k-points): 3.2 min on 4 vCPUs (AMD EPYC)."]}}